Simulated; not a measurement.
{"formula": "InAs", "space_group": "P6_3mc", "property": "point defect", "of": {"defect": "Se on As's site"}, "method": {"name": "HSE06 supercell at one k-point, with the atoms held where r²SCAN+rVV10 left them after a search in PBEsol, and corrected for its size", "program": "VASP 6.6.1, with our DFT code for the band gap and the permittivities, and pydefect 0.10.1 for the correction", "known_error": "Twenty donors' levels were 0.13 eV from measured ones on average, but the eight deeper than 0.1 eV were 0.3 off and the worst 1.2."}, "notes": ["A shallow level's depth isn't the hybrid's own, since the model takes its mass and permittivity from the study in r²SCAN."], "caution": "Some of these results are doubtful; see the notes after them.", "structure": {"cell": {"a": 4.291, "c": 7.054}, "sites": [["In", "2b", "1/3", "2/3", 0], ["As", "2b", "1/3", "2/3", 0.3743]], "relaxed_in": "r²SCAN+rVV10", "starting_structure": "a calculated one from the Open Quantum Materials Database"}, "values": {"host_band_gap_eV": 0.47, "stable_charges": [1, 0], "transition_levels": [{"charges": "+1/0", "above_valence_band_eV": 0.47, "below_conduction_band_eV": 0.0, "kind": "shallow donor"}]}, "ground_state": {"method": "r²SCAN+rVV10", "program": "our DFT code", "energy_above_hull_meV_per_atom": 7, "magnetic_order": "none"}, "notes_on_the_results": {"notes": ["Charges from +1 to −1 were calculated, in a supercell of 48 atoms whose images lie 11.1 Å apart. There, at one mean-value k-point, away from Γ, VASP relaxed ten defect structures with PBEsol, and then, with r²SCAN+rVV10, the best at each charge that the defect held. A relaxation stops, often at its first step in the second functional, once it is predicted to gain under 4 meV more in the first or 8 meV in the second, and that gain is counted. One that runs out of steps may have up to 50 meV left. The size correction (after Kumagai and Oba) uses a static permittivity of 13.1 to 14.5 by axis, from our DFT code's perturbation theory with r²SCAN. That functional gives this crystal a direct gap of only 0.21 eV, so the permittivity is a rough one, from a coarse k-mesh that avoids the points of high symmetry.", "VASP then ran HSE06 on two of the defect's structures and on the perfect cell, with the atoms held. Those are the states that were stable in r²SCAN or might become so, and the hybrid hasn't tested any other charge. The valence-band top is the perfect cell's highest level, moved by r²SCAN's step from its k-point to the true top, and the gap of 0.5 eV is HSE06's by our DFT code.", "As the Fermi level rises through the gap, the defect's charge goes from +1 to 0. (+1/0) is shallow: no deeper state of its electron was found, and a hydrogen-like model with a calculated band mass of 0.049 free-electron masses binds it by under 0.01 eV. No negative state was found to be stable in the gap.", "Counting from the valence-band top, the study from r²SCAN+rVV10's energies, in the same gap, has (+1/0) shallow, under 0.01 eV from the conduction-band bottom by a hydrogen-like model.", "At a charge of +1, it has 4 In at 2.74 Å, where As had 4 In at 2.63 Å.", "In HSE06 some of the charge is in a band at a charge of 0, so that state is left out.", "These further numbers aren't settled. A state at a charge of 0 isn't counted, since some of the charge is in a band. If it is counted, then by HSE06's own states, at +1 and 0, (+1/0) lies 1.23 eV inside the conduction band. The energy of so spread an electron depends on the cell. At its one k-point, the perfect crystal's lowest empty level lies 1.57 eV above the conduction-band bottom, and the electron gains up to 0.10 eV by exchange with itself.", "With so narrow a gap in r²SCAN the bands are far from parabolic, so the band mass is rough, and so is a shallow level's depth. Only the nearest neighbours are listed, so longer bonds may be left out.", "The remaining notes are on the crystal's structure and ground state.", "The crystal lies 7 meV per atom above another structure of this formula, a measured one (COD 1537448) in space group F-43m.", "In r²SCAN+rVV10, a gap as narrow as this crystal's is often half the real one, or less."]}, "run_times": {"this_property": ["Our DFT code, r²SCAN single point, 2 runs (4 atoms): 6 s (108 k-points) and 10 s (486 k-points) on 4 vCPUs (Intel Xeon).", "Our DFT code, r²SCAN single point with band energies, 3 runs (4 atoms): from 6 s (245 k-points, bands at 3 k-points) to 14 s (245 k-points, bands at 112 k-points) on 4 vCPUs, summing to 28 s.", "Our DFT code, HSE06 single point (4 atoms, 196 k-points): 16 s on 16 vCPUs (AMD EPYC).", "Our DFT code, HSE06 single point with band energies (4 atoms, 196 k-points, bands at 3 k-points): 43 s on 16 vCPUs (AMD EPYC).", "Our DFT code, r²SCAN DFPT permittivity and Born charges with their ground state (4 atoms, 75 k-points): 95 s on 4 vCPUs (AMD EPYC).", "Our DFT code, r²SCAN DFPT Γ-point phonons with their ground state (4 atoms, 75 k-points): 3.8 min on 4 vCPUs (AMD EPYC).", "pydefect, finite-size charge corrections, 10 runs: 2 s each on 4 vCPUs, summing to 20 s.", "Its runs, timed or not, include those on the perfect crystal, and the semilocal search for the defect's structures."]}}